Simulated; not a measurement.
{"formula": "SrRh2P2", "space_group": "I4/mmm", "property": "phonon-limited electrical resistivity", "method": {"name": "Harmonic phonons and their coupling to the electrons by linear response in r²SCAN, without spin–orbit coupling, and then the Boltzmann equation, whose result our own script scales to the converged plasma energy", "program": "dft", "known_error": "In our tests it gave 0.35 to 1.6 times the measured resistivities of 37 compounds, and typically 0.85 times."}, "notes": ["The mesh of phonons stands for a supercell 11 Å wide. The electrons' smearing of 0.4 eV, with which the phonons were calculated, can hide a weak charge-density wave. For the sums over the Fermi surface, the phonons and their coupling were interpolated onto a much denser mesh.", "The resistivity that is given without an axis is the inverse of the conductivity's mean over directions, the mean free path is a mean too, and the plasma energy a root mean square.", "In our tests on 20 superconductors, λ in r²SCAN was typically 1.5 times the value inferred from experiment.", "The remaining notes are on the crystal's structure and ground state.", "A real form can lie above another if it is made at high pressure or temperature. DFT can also misrank two forms, as r²SCAN puts rutile above anatase, and hcp Co above bcc."], "caution": "Some of these results are doubtful; see the notes after them.", "structure": {"cell": {"a": 3.927, "c": 11.966}, "sites": [["Sr", "2a", 0, 0, 0], ["Rh", "4d", 0, 0.5, 0.25], ["P", "4e", 0, 0, 0.3574]], "relaxed_in": "r²SCAN", "starting_structure": "a calculated one from the Materials Project"}, "values": {"resistivity_300K_microohm_cm": 37, "resistivity_by_axis_300K_microohm_cm": {"a": 34, "c": 45}, "resistivity_rise_300K_percent_per_K": 0.37, "resistivity_77K_microohm_cm": 5.8, "resistivity_of_8nm_wire_along_best_of_three_axes_300K_microohm_cm": 45, "current_weighted_mean_free_path_300K_nm": 4.0, "drude_lifetime_300K_fs": 6.9, "electronic_thermal_conductivity_by_wiedemann_franz_300K_W_per_m_K": 20, "plasma_energy_eV": 4.3, "plasma_energy_by_axis_eV": {"a": 4.5, "c": 4.0}, "root_mean_square_fermi_speed_1e6_m_per_s": 0.49, "states_of_both_spins_at_fermi_level_per_eV_per_atom": 0.56, "electron_phonon_coupling_lambda": 0.59, "transport_electron_phonon_coupling": 0.64, "phonon_energy_below_which_half_of_the_transport_coupling_lies_meV": 15, "phonon_energy_below_which_half_of_the_resistivity_at_77K_lies_meV": 9.8}, "ground_state": {"method": "r²SCAN", "program": "dft", "energy_above_hull_meV_per_atom": 50, "magnetic_order": "none"}, "notes_on_the_results": {"notes": ["In μΩ cm, the resistivity is 1207 times the transport coupling, λ_tr, over the square of the plasma energy in eV, times 0.94 for how fully 300 K excites the phonons, and times 0.96 for the rest: the current favours the states that scatter least, and the bands change within kT of the Fermi level. The rise with temperature and the value at 77 K are by Ziman's formula, which at 77 K lay 10 to 80% above the full Boltzmann equation in our tests.", "The wire is a square one along a, the best of three directions at right angles, whose walls scatter every electron diffusely. Wires in other directions may differ: in our two tests on cubic metals, they gave up to 7% more in NiAl, and about twice as much in ReO₃.", "The mean free path isn't scaled to the converged plasma energy, and its convergence with the mesh for the Fermi surface wasn't checked. With an eighth of the points on the mesh for the Fermi surface, the resistivity comes out within 1%, and the wire's differs by under 1%. The full mesh's density of states is within 3% of the converged one. The phonons' own mesh wasn't refined. At q = (0.5, 0, 0.5) in the reciprocal axes of the cell that is given, where a distortion would double the primitive cell, the phonons are merely interpolated, so an instability there could be missed.", "The remaining notes are on the crystal's structure and ground state.", "The crystal lies 50 meV per atom above another structure of this formula, one built by analogy with a form of SrIr₂P₂, in space group P3_221."]}, "run_times": {"this_property": ["r²SCAN single point, 2 runs (5 atoms): 4 s (100 k-points) and 8 s (972 k-points) on 4 vCPUs (AMD EPYC).", "r²SCAN relaxation (5 atoms, 400 k-points, 4 steps): 10 s on 4 vCPUs (AMD EPYC).", "r²SCAN DFPT electron–phonon coupling with its ground state, Boltzmann resistivity and Eliashberg equations (5 atoms, 432 k-points, 16-point q-mesh, 8,192-point fine k- and q-mesh): 45 min on 16 vCPUs (AMD EPYC).", "Together these used 12 vCPU-hours."]}}